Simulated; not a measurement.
{"formula": "Fe2RhAl4", "space_group": "P2/m", "property": "magnetic ground state among collinear orders", "method": {"name": "r²SCAN", "program": "dft", "known_error": "On metals of V to Ni other than oxides and halides in our tests, it told rightly whether a magnet has a net moment or is an antiferromagnet in 82 of 96, made strong magnets' net moments 14% too large on average, and gave moments to 13 of 22 that have no magnetic order. Its competing phases and elements may have used any of our builds. Put on one zero, their energies agreed within 0.13 meV per atom in nine of ten, but about one magnetic run in fifty ended in another state."}, "notes": ["The moments are spins alone, and a site's is that within a sphere whose radius is about 0.4 of its atom's shortest bond.", "r²SCAN puts the magnetic metals Cr, Fe and Co too low in energy beside many of their compounds, so one that has been made can seem unstable, most of all where that element is among its competing phases.", "Plain r²SCAN's moments in the antiferromagnetic metals that we tested were about right where the measured ones are large, but 1 to 2 μB too high where those are about 2 μB or less. Plain r²SCAN also gives moments, small or large, to many metals that have no magnetic order."], "caution": "Some of these results are doubtful; see the notes after them.", "values": {"magnetic_order": "antiferromagnetic", "kind_of_order_is_decided_in_this_method": true, "net_moment_μB_per_formula_unit": 0.0, "site_moments_μB": {"Fe": [2.08, -2.08]}, "list_of_orders": [{"order": "spins opposed in none of the Fe–Fe pairs at 2.77 Å, none at 4.06 Å and all at 4.23 Å", "energy_meV_per_magnetic_atom": -13.3}, {"order": "spins opposed in none of the Fe–Fe pairs at 2.77 Å, all at 4.06 Å and half at 4.23 Å", "energy_meV_per_magnetic_atom": -11.9}, {"order": "spins opposed in none of the Fe–Fe pairs at 2.77 Å, all at 4.06 Å and none at 4.23 Å", "energy_meV_per_magnetic_atom": -11.2}, {"order": "spins opposed in none of the Fe–Fe pairs at 2.77 Å, none at 4.06 Å and half at 4.23 Å", "energy_meV_per_magnetic_atom": -1.3}, {"order": "parallel spins", "energy_meV_per_magnetic_atom": 0}, {"order": "the ground state's order (spins opposed in half of the Fe–Fe pairs at 2.77 Å, none at 4.06 Å and all at 4.23 Å)", "energy_meV_per_magnetic_atom": 28}, {"order": "spins opposed in all of the Fe–Fe pairs at 2.77 Å, all at 4.06 Å and all at 4.23 Å", "energy_meV_per_magnetic_atom": 92}]}, "structure": {"cell": {"a": 5.029, "b": 4.231, "c": 5.066, "beta": 113.65}, "sites": [["Fe", "2m", 0.2179, 0, 0.7368], ["Rh", "1b", 0, 0.5, 0], ["Al", "1e", 0.5, 0.5, 0], ["Al", "1f", 0, 0.5, 0.5], ["Al", "2m", 0.2735, 0, 0.257]], "relaxed_in": "r²SCAN", "starting_structure": "a calculated one from the Alexandria database"}, "ground_state": {"method": "r²SCAN", "program": "dft", "energy_above_hull_meV_per_atom": 69}, "notes_on_the_results": {"notes": ["By their coarse meshes of k-points, the list's energies can be several meV off.", "The crystal's relaxation began in space group Cmmm with 7 atoms in the primitive cell, and didn't keep that symmetry.", "Spins are parallel out to 2.52 Å, and opposed in all of the Fe–Fe pairs at 3.01 Å and in none at 4.08 Å. The spins form (110) layers 1.4 to 1.8 Å apart, two up and two down.", "This is the lowest state found from 20 collinear starts. The list's distances and energies, per Fe, are from rougher runs with fewer k-points, on the structure relaxed from parallel spins. With the two compared states relaxed and with the full k-points, this state lies 38 meV per Fe below parallel spins. The order that is lowest in the list ends 25 meV per Fe above this one. The list leaves out further states, from −1.3 up.", "This order ends lower than in the list, after a relaxation that shifts atoms by up to 0.13 Å."]}}